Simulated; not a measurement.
{"formula": "Ca2TiO4", "space_group": "P2_1/c", "property": "relaxed structure and formation energy", "method": {"name": "r²SCAN", "program": "dft", "known_error": "On oxides and halides in our tests, it missed measured formation enthalpies by 0.07 eV per atom and volumes by 1% on average. Its competing phases and elements may have used any of our builds. Put on one zero, their energies agreed within 0.13 meV per atom in nine of ten, but about one magnetic run in fifty ended in another state."}, "notes": ["A learned potential took the relaxation's first steps, and DFT finished it. No distortion of lower symmetry was looked for, except any that an order of spins or orbitals brings, so the crystal may be unstable against one.", "The hull is built from a list of measured and predicted phases of these elements, in the same method. Most of those were relaxed by a learned potential and then loosely by DFT, which in a few left the potential's cell as it was.", "In our tests the cohesive energies of 22 transition metals missed by 0.4 eV per atom on average, and a compound carries its elements' errors in proportion.", "A label such as Ca1 counts that element's sites, in the structure's order.", "The formation energy is relative to fcc Ca, ω-Ti (lower in r²SCAN than its usual form) and O₂ molecules.", "In a wide-gap oxide of Ti, V, Nb, Ta, Mo or W, the gap in r²SCAN is typically 0 to 15% below the measured edge of absorption, by our tests."], "structure": {"cell": {"a": 5.756, "b": 6.976, "c": 10.414, "beta": 115.22}, "sites": [["Ca", "4e", -0.0027, 0.0049, 0.2922], ["Ca", "4e", 0.27, 0.1532, 0.061], ["Ti", "4e", 0.3678, 0.718, 0.0821], ["O", "4e", 0.1402, 0.6552, 0.6331], ["O", "4e", 0.2589, 0.0232, 0.5431], ["O", "4e", 0.2949, 0.2375, 0.2881], ["O", "4e", 0.3093, 0.6528, 0.4198]], "relaxed_in": "r²SCAN", "before_relaxation": {"source": "a guess, made by putting other elements into another crystal's structure, and relaxing or resizing it with learned potentials", "space_group": "P2_1/c", "cell": {"a": 5.761, "b": 6.948, "c": 10.668, "beta": 116.97}, "sites": [["Ca", "4e", 0.0013, 0.0029, 0.2888], ["Ca", "4e", 0.2754, 0.1513, 0.0631], ["Ti", "4e", 0.3663, 0.714, 0.0814], ["O", "4e", 0.1418, 0.6626, 0.6339], ["O", "4e", 0.2629, 0.0279, 0.536], ["O", "4e", 0.2949, 0.2363, 0.2831], ["O", "4e", 0.3048, 0.6517, 0.4231]]}}, "values": {"formation_energy_eV_per_atom": -3.332, "energy_above_hull_meV_per_atom": 54, "cohesive_energy_eV_per_atom": 6.22, "band_gap_eV": 4.75, "gap_is_direct": false, "least_direct_gap_eV": 4.8, "density_g_per_cm3": 3.37, "volume_Å3_per_atom": 13.51, "magnetic_order": "none", "dimensions_of_bonding": 3, "is_polar": false, "nearest_neighbours_Å": {"Ti–O": 1.78, "Ca–O": 2.26}, "neighbours": {"Ca1": "8 O at 2.37 to 3.00 Å", "Ca2": "7 O (6 at 2.26 to 2.66 and 1 at 3.00 Å) [1 more O at 3.42 Å]", "Ti": "4 O (1 at 1.78, 1 at 1.82 and 2 at 1.84 Å) [TiO₄ tetrahedron, angles 99 to 114°]", "O1": "1 Ti at 1.84 Å and 4 Ca at 2.36 to 2.72 Å", "O2": "1 Ti at 1.78 Å and 3 Ca (1 at 2.26, 1 at 2.40 and 1 at 2.70 Å)", "O3 and O4": "1 Ti at 1.82 to 1.84 Å and 4 Ca (3 at 2.34 to 2.66 and 1 at 3.00 Å)"}, "shortest_distances_of_other_pairs_Å": {"Ca–Ti": 3.08, "Ca–Ca": 3.5}, "lowest_mixture_of_other_formulas": [{"formula": "CaTiO3", "space_group": "Pnma", "share_of_atoms": 0.714, "formation_energy_eV_per_atom": -3.447, "structure_is_from": "the Materials Project"}, {"formula": "CaO", "space_group": "Fm-3m", "share_of_atoms": 0.286, "formation_energy_eV_per_atom": -3.219, "structure_is_from": "the Materials Project"}], "energy_above_that_mixture_meV_per_atom": 49}, "notes_on_the_results": {"notes": ["Through its 8 O, Ca1 shares faces with 4 Ca, edges with 3 Ca and 2 Ti, and corners with 4 Ca and 4 Ti. Through its 7 O, Ca2 shares faces with 2 Ca, edges with 4 Ca and 2 Ti, and corners with 6 Ca and 3 Ti. Through its 4 O, Ti shares edges with 4 Ca, and corners with 7 Ca.", "The crystal lies 54 meV per atom above another structure of this formula, one built by analogy with a form of Ca₂GeO₄, in space group Pnma. That structure has a formation energy of −3.386 eV per atom and 14.8 Å³ per atom, and is listed with 28 atoms in its primitive cell. On its own mesh of k-points, that structure's gap is 4.8 eV in r²SCAN.", "The relaxed crystal is itself among the listed phases, one built by analogy with a form of Ba₂TiO₄.", "No moments survive from a start with parallel spins.", "The band gap is indirect, from Γ to a point near k = (0.11, 0, −0.58). The least direct gap lies at a point near k = (0.05, 0, 0.35). Here k is in the reciprocal axes of the conventional cell."]}, "run_times": {"relaxation_and_ground_state": ["The learned potential PET-MAD, first guess at the structure, which DFT may not use (28 atoms): 14 s on 4 vCPUs (AMD EPYC).", "r²SCAN single point, 2 runs (28 atoms): 10 s (24 k-points, spin-polarised) and 14 s (112 k-points) on 16 vCPUs (AMD EPYC).", "r²SCAN relaxation (28 atoms, 24 k-points, 5 steps): 9 s on 16 vCPUs (AMD EPYC).", "r²SCAN single point with band energies, 3 runs (28 atoms, 24 k-points): from 8 s (bands at 33 k-points) to 23 s (bands at 80 k-points) on 16 vCPUs (AMD EPYC), summing to 43 s.", "Together these used 21 vCPU-minutes."]}}